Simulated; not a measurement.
{"formula": "BaNiO3", "space_group": "P6_3/mmc", "property": "point defect", "of": {"defect": "Cl on O's site"}, "method": {"name": "HSE06 supercell at one k-point, with the atoms held where r²SCAN left them after a search in PBEsol, and corrected for its size", "program": "VASP 6.6.1, with our DFT code for the band gap and the permittivities, and pydefect 0.10.1 for the correction", "known_error": "Twenty donors' levels were 0.13 eV from measured ones on average, but the eight deeper than 0.1 eV were 0.3 off and the worst 1.2."}, "notes": ["Charges from +1 to −1 were calculated, in a supercell of 60 atoms whose images lie 9.6 Å apart. There, at one mean-value k-point, away from Γ, VASP relaxed nine defect structures with PBEsol, and then, with r²SCAN, the best at each charge that the defect held. A relaxation stops, often at its first step in the second functional, once it is predicted to gain under 4 meV more in the first or 8 meV in the second, and that gain is counted. One that runs out of steps may have up to 50 meV left. The size correction (after Kumagai and Oba) uses a static permittivity of 12 to 103 by axis.", "In such a compound of Ni, HSE06's gap may be too wide as well as too narrow, and the levels' depths err with it.", "The remaining notes are on the crystal's structure and ground state.", "The gap in r²SCAN is typically 20 to 30% too narrow, by our tests."], "caution": "Some of these results are doubtful; see the notes after them.", "values": {"host_band_gap_eV": 3.25, "stable_charges": null, "transition_levels": [{"charges": "+1/-1", "above_valence_band_eV": null, "below_conduction_band_eV": null}]}, "structure": {"cell": {"a": 5.65, "c": 4.779}, "sites": [["Ba", "2c", "1/3", "2/3", 0.25], ["Ni", "2a", 0, 0, 0], ["O", "6h", 0.8533, 0.7066, 0.25]], "relaxed_in": "r²SCAN", "starting_structure": "a measured one from the Crystallography Open Database"}, "ground_state": {"method": "r²SCAN", "program": "our DFT code", "energy_above_hull_meV_per_atom": 0, "magnetic_order": "none"}, "notes_on_the_results": {"notes": ["VASP then ran HSE06 on three of the defect's structures and on the perfect cell, with the atoms held. Those are the states that were stable in r²SCAN or might become so, and the hybrid hasn't tested any other charge. The valence-band top is the perfect cell's highest level, moved by r²SCAN's step from its k-point to the true top, and the gap of 3.3 eV is HSE06's by our DFT code.", "In a hybrid, at least one of this crystal's defects came out stable throughout the gap with its spin spread over many atoms. So the host's own atoms probably take moments in any cell that has spin, which then lies far too low beside those that were run without it. No charge or level here is settled.", "The study in r²SCAN has these doubts. At a charge of −1, but for the move of the conduction-band bottom to HSE06's, electrons are bound hardly more deeply than in the perfect crystal, if at all, and may lie on the host. So that charge isn't counted. Whether a charge more negative than 0 is stable isn't known, since that turns on an energy that this method can't give. The hybrid ran only on its structures, so a level beside a charge of −1 isn't settled here either.", "As the Fermi level rises through the gap, the defect's charge seems to go from +1 to −1. (+1/−1) isn't settled, and came out 1.49 eV above the valence-band top and 1.76 eV below the conduction-band bottom. It takes more than one electron at once, but there the charge 0 lies 0.07 eV higher, so near that a negative U isn't shown.", "Counting from the valence-band top, the study from r²SCAN's energies, in the same gap, has (+1/0) at 1.97 eV; (0/−1) at 2.13 eV. Not all of that study's levels are settled.", "At a charge of +1, it has 2 Ni at 2.27 Å and 4 Ba at 2.99 to 3.04 Å, where O had 2 Ni at 1.87 Å and 4 Ba at 2.83 to 3.01 Å, and lies 0.4 Å off the site. At a charge of −1, with two unpaired electrons and 73% of the atoms' spin on two Ni, it has 2 Ni at 2.44 Å, 2 O at 2.72 Å and 4 Ba at 2.94 Å, where O had 2 Ni at 1.87 Å and 4 Ba at 2.83 to 3.01 Å, and lies 0.6 Å off the site.", "At a charge of 0, HSE06 leaves a force of 1.3 eV/Å, net of any in the perfect cell, on an atom of a localised state that misses being stable by 0.07 eV, so that state might gain up to some tenths of an eV by relaxing.", "Each charge's spin was chosen in PBEsol, at a k-point that splits degenerate levels, so a higher one may be the true one. Only the nearest neighbours are listed, so longer bonds may be left out. The host's Ni may turn high-spin beside a defect, which wasn't sought, so lower states may have been missed."]}, "run_times": {"this_property": ["Our DFT code, r²SCAN single point (10 atoms, 80 k-points): 6 s on 4 vCPUs (AMD EPYC).", "Our DFT code, HSE06 single point with band energies (10 atoms, 80 k-points, bands at 2 k-points): 32 s on 16 vCPUs (AMD EPYC).", "Our DFT code, r²SCAN single point with band energies (10 atoms, 150 k-points, bands at 4 k-points): 6 s on 4 vCPUs (AMD EPYC).", "Our DFT code, r²SCAN DFPT Γ-point phonons, permittivity and Born charges with their ground state (10 atoms, 150 k-points, further k-points of its own for the field's response): 18 s on 16 vCPUs (AMD EPYC).", "Our DFT code, r²SCAN DFPT Γ-point phonons with their ground state (10 atoms, 576 k-points): 37 s on 16 vCPUs (AMD EPYC).", "pydefect, finite-size charge corrections, 10 runs: 2 to 3 s each on 4 vCPUs, summing to 26 s.", "Its runs, timed or not, include those on the perfect crystal, and the semilocal search for the defect's structures."]}}